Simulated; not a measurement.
{"formula": "SrCaMg2Si2", "space_group": "P-3m1", "property": "band gap", "method": {"name": "HSE06, without phonons or spin–orbit coupling", "program": "dft", "known_error": "In our tests HSE06 closed several narrow gaps, of up to 0.3 eV, and an optical one of 0.75 eV. A zero can also be false where the real crystal has a lower symmetry."}, "structure": {"cell": {"a": 4.642, "c": 7.87}, "sites": [["Sr", "1a", 0, 0, 0], ["Ca", "1b", 0, 0, 0.5], ["Mg", "2d", "1/3", "2/3", 0.301], ["Si", "2d", "1/3", "2/3", 0.7259]], "relaxed_in": "r²SCAN", "starting_structure": "a calculated one from the Alexandria database"}, "values": {"band_gap_eV": 0.0}, "ground_state": {"method": "r²SCAN", "program": "dft", "energy_above_hull_meV_per_atom": 73, "band_gap_eV": 0.0, "magnetic_order": "none"}, "notes_on_the_results": {"notes": ["The valence and conduction bands overlap, by at least 0.49 eV."]}, "run_times": {"this_property": ["HSE06 single point (6 atoms, 144 k-points): 11 s on 16 vCPUs (AMD EPYC)."]}}